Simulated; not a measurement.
{"formula": "La3Cu7Si4", "space_group": "C2/m", "property": "Bader charges", "method": {"name": "r²SCAN, with Bader's analysis of the density", "program": "our DFT code", "known_error": "In our tests on over 100 crystals, our DFT code's and VASP's mean charges of an element differed by 0.01 e in the median, and by about 0.3 e at most, in perchlorates, where our DFT code's match a calculation with all the electrons."}, "notes": ["Sites are numbered by element in the order of the structure's list, and are given only where an element's atoms differ by 0.05 e or more.", "A Bader charge is not an oxidation state: in a salt it's usually smaller, and in an alloy it also counts how the atoms share the space.", "Our own script averages the atoms' charges, and gives any maximum of the density on a bond between two like atoms of a non-metal or metalloid to those atoms.", "Electrons between the atoms, as in an electride, count as an atom's unless the density has a maximum there."], "values": {"mean_charges_e": {"La": 1.46, "Cu": -0.27, "Si": -0.63}, "charges_of_unlike_sites_e": {"Cu1": -0.32, "Cu2": -0.29, "Cu3": -0.28, "Cu4": -0.21, "Si1": -0.6, "Si2": -0.66}, "mean_basin_volumes_Å3": {"La": 20.3, "Cu": 15.1, "Si": 19.0}}, "structure": {"cell": {"a": 15.341, "b": 4.199, "c": 9.279, "beta": 125.64}, "sites": [["La", "2a", 0, 0, 0], ["La", "4i", 0.3061, 0, 0.3088], ["Cu", "2c", 0, 0, 0.5], ["Cu", "4i", 0.146, 0, 0.8827], ["Cu", "4i", 0.3327, 0, 0.684], ["Cu", "4i", 0.495, 0, 0.2796], ["Si", "4i", 0.1147, 0, 0.4], ["Si", "4i", 0.3375, 0, 0.9717]], "relaxed_in": "r²SCAN", "starting_structure": "a calculated one from the Alexandria database"}, "ground_state": {"method": "r²SCAN", "program": "our DFT code", "energy_above_hull_meV_per_atom": 126, "magnetic_order": "none"}, "run_times": {"this_property": ["Our DFT code, r²SCAN single point with Bader charges (14 atoms, 400 k-points): 45 s on 16 vCPUs (Intel Xeon)."]}}